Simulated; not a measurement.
{"material": "amorphous SiO₂/largely crystalline HfO₂ with an oxide layer of 50% Eu and 50% Nb", "family": "dipole layers between amorphous silica and largely crystalline hafnia", "design": {"dopant": "Eu", "codopant": "Nb", "share": 50}, "added_cations_1e14_per_cm2": {"Eu": 3.63, "Nb": 3.63}, "method": "Learned potentials made this structure. NEP89 quenched the two films, and PET-MAD relaxed them, and then, with every mass set to 25 u, melted the middle of the stack at 5000 K, held it at 3200 K for 4.5 ps, cooled it to 1400 K in 9 ps and then to 100 K, and relaxed it. r²SCAN in VASP at 420 eV (PAW, Γ point, dipole correction) then relaxed it for up to 12 steps, towards 0.12 eV/Å. Atoms tagged 0 stayed where the potentials put them, and those tagged 2 moved as one body. A threshold shift is the vacuum step of a blank, which is the same stack with a layer of HfO₂, less this stack's. The learned potential is poor for open 4f shells, so it melted Y in place of Eu, and only the DFT relaxation tells the two apart. There Eu is trivalent, with its 4f electrons held in the core, so their levels are left out of the gap. Our DFT code has no PAW file of Eu, Gd or Yb with 4f in the core, so VASP calculated these cells. The undoped ones are our DFT code's.", "check_against_measurements": "This method missed its check: for six elements, differences between mean shifts were 0.32 V off, where 0.25 was allowed and predicting no change gives 0.44. That supports a large change's direction, and not its size. The other quantities are unchecked. No measured shift was compared for Eu. No measured shift was compared for Nb.", "limits": "There is no silicon channel, gate metal or fixed charge, and the layer was put at the interface by hand. The potentials have no explicit long-range electrostatics. PET-MAD's energies favour large dipoles more than r²SCAN's do, so it probably exaggerates differences between layers. The slab's free faces can set its gap. The melt's height is fixed by an assumed volume for each oxide, which the added thickness mostly repeats.", "note": "This is one small glass. Its step scatters from glass to glass by 0.6 to 1.2 V, depending on the layer, so only the mean of many is a prediction. A state's shares are of its weight inside VASP's PAW spheres, and another division would give other shares.", "zero_of_the_shifts": "The blank only adds HfO₂ to HfO₂, which should shift nothing, yet its vacuum step lies 0.26 ± 0.05 V from that of the stack with no layer, for an unknown cause. So the zero of these shifts is unsure by about that much, and those from the blank were mostly more negative than the measured ones. This layer's mean shift is negative from the blank and positive from the stack with no layer, so the calculation doesn't show which way it moves a threshold.", "threshold_shift_of_all_cells_V": {"mean": -0.213, "standard_error": 0.067, "cells": 127, "mean_from_the_stack_with_no_layer": 0.052}, "r2SCAN": {"vacuum_step_hafnia_less_silica_eV": -2.785, "slab_gap_eV": 0.241, "highest_filled_state_shares": {"Si": 0.01, "O": 0.99, "Hf": 0.0, "Eu": 0.0, "Nb": 0.0}, "lowest_empty_state_shares": {"Si": 0.0, "O": 0.12, "Hf": 0.04, "Eu": 0.03, "Nb": 0.8}, "threshold_shift_V": 0.933, "largest_force_left_eV_per_angstrom": 0.741, "dopants": {"Eu": {"effective_coordination_number": 5.64, "oxygen_bond_angstrom": 2.322, "share_of_its_oxygens_on_Si": 0.5, "share_of_its_oxygens_on_Hf": 0.5}, "Nb": {"effective_coordination_number": 4.8, "oxygen_bond_angstrom": 1.957, "share_of_its_oxygens_on_Si": 0.33, "share_of_its_oxygens_on_Hf": 0.71}}, "Si_O_Si_bridges": 41, "oxygens_on_one_Si": 14, "O_O_bonds": 0}, "structure_from_the_learned_potentials": {"cell_angstrom": [10.5, 10.5, 29.0], "elements": "Si Si Si O O O O O Si O O O O O O O O O Si O Si O O O Si O O O O O Si O Si O O Si Si O Si Si Si O O O Si O O O Si O O Si O Si Si O O O O O O O O Si O O O Si Si O Si Si Hf O O Hf Hf O Hf O O O O O O Hf O Hf O Hf Hf O O Hf Hf O O O O Hf O O Hf O O O O Hf Hf Hf O Hf O O O O O Hf O O O O O Hf O Hf Hf O Hf O O O Hf O Hf O O O O O Hf O O O O Eu O O Nb Nb O Eu Eu O O O Nb O O O Nb O O O Eu O O O", "tags": "101000110010010110110100101010110101100011110110011011010001100101011000122122212221121222221212122211121121112211112121112121221111222221211121111111111111111111111111", "positions_angstrom": [[6.278, 0.516, 11.614], [5.356, 6.507, 5.655], [5.518, 1.669, 9.007], [4.18, 5.397, 5.494], [1.628, 4.806, 5.422], [1.114, 8.47, 7.589], [4.805, 2.582, 10.16], [1.956, 7.636, 11.368], [8.049, 5.33, 5.866], [6.78, 2.412, 8.319], [8.951, 2.55, 13.855], [6.089, 2.103, 5.803], [2.906, 4.525, 7.718], [3.407, 2.406, 13.695], [0.042, 10.028, 5.79], [0.892, 2.075, 12.671], [4.926, 7.068, 12.913], [6.75, 5.894, 5.061], [2.96, 5.581, 8.908], [7.378, 9.82, 12.184], [1.043, 8.726, 5.996], [5.491, 7.941, 9.588], [2.514, 9.02, 5.437], [9.442, 9.755, 8.123], [2.096, 3.132, 13.001], [4.476, 9.098, 7.341], [4.968, 10.481, 12.345], [7.927, 3.803, 6.375], [10.193, 8.382, 12.224], [8.487, 1.21, 6.572], [8.934, 5.348, 11.173], [2.65, 3.366, 11.468], [0.017, 8.71, 8.746], [8.251, 4.076, 11.9], [3.513, 2.834, 5.781], [7.62, 3.065, 12.991], [10.271, 1.594, 13.7], [0.571, 7.324, 5.336], [4.574, 1.642, 6.154], [4.758, 7.742, 8.175], [4.135, 3.816, 10.921], [9.682, 0.197, 13.172], [6.111, 0.468, 9.995], [6.998, 1.861, 12.104], [0.358, 5.767, 5.775], [1.422, 3.994, 14.219], [0.685, 9.426, 10.047], [5.62, 6.753, 7.237], [9.351, 6.058, 8.301], [1.659, 5.536, 9.9], [8.993, 5.076, 9.582], [4.083, 9.208, 5.76], [4.134, 5.083, 9.922], [1.591, 6.09, 11.418], [9.804, 0.37, 6.994], [9.708, 7.386, 9.157], [4.896, 7.964, 5.036], [0.142, 5.61, 7.396], [4.504, 1.344, 7.759], [7.758, 0.21, 14.892], [1.867, 9.955, 12.518], [0.369, 1.413, 7.699], [4.37, 0.25, 5.336], [4.234, 5.643, 13.086], [9.456, 5.36, 5.04], [0.002, 5.686, 11.886], [3.315, 7.041, 8.341], [1.054, 8.979, 11.553], [8.307, 9.954, 13.564], [8.207, 6.273, 7.187], [3.06, 4.377, 6.095], [7.349, 2.369, 6.783], [4.724, 5.664, 19.821], [9.812, 5.209, 23.908], [6.316, 8.016, 23.964], [4.803, 6.75, 16.148], [1.066, 9.167, 23.533], [9.814, 10.459, 23.909], [8.063, 3.916, 23.537], [8.456, 8.451, 14.209], [1.064, 7.697, 22.142], [1.062, 5.173, 21.95], [2.813, 5.209, 23.904], [8.82, 5.606, 14.292], [4.301, 9.282, 18.626], [2.814, 1.333, 22.434], [6.302, 1.049, 20.17], [8.066, 9.166, 23.537], [6.311, 2.766, 23.964], [6.313, 1.33, 22.439], [1.064, 3.917, 23.532], [8.062, 2.446, 22.151], [4.401, 1.406, 18.276], [2.815, 6.583, 22.434], [5.998, 2.594, 18.626], [4.572, 10.422, 21.951], [1.12, 5.4, 17.325], [2.815, 8.019, 23.959], [4.569, 5.173, 21.952], [4.564, 3.917, 23.534], [2.85, 6.458, 20.335], [1.02, 7.644, 18.722], [1.131, 5.578, 19.616], [8.065, 7.696, 22.148], [2.657, 5.604, 12.572], [7.991, 5.366, 18.153], [8.063, 5.17, 21.954], [1.09, 3.731, 16.171], [8.383, 4.683, 19.902], [1.105, 7.359, 16.611], [4.567, 7.697, 22.146], [9.812, 1.331, 22.437], [8.004, 2.625, 18.742], [9.948, 1.207, 20.291], [9.063, 9.232, 19.219], [6.02, 4.059, 19.866], [8.063, 10.421, 21.954], [4.858, 10.25, 16.941], [6.313, 5.207, 23.911], [8.137, 6.648, 11.711], [9.279, 0.631, 17.37], [2.709, 0.013, 16.162], [1.062, 10.422, 21.95], [8.311, 0.634, 19.294], [9.817, 8.018, 23.96], [0.354, 9.06, 19.91], [4.568, 9.167, 23.535], [1.062, 2.446, 22.143], [1.176, 2.369, 19.629], [4.635, 5.908, 17.856], [6.274, 6.623, 20.364], [0.39, 1.554, 15.227], [6.315, 6.58, 22.438], [4.565, 2.448, 22.145], [9.813, 6.582, 22.436], [6.314, 10.457, 23.913], [2.815, 10.46, 23.903], [9.782, 6.317, 20.321], [2.812, 2.769, 23.958], [9.477, 3.873, 16.267], [4.393, 0.198, 19.898], [2.743, 1.217, 20.377], [9.814, 2.768, 23.962], [10.248, 3.896, 19.727], [9.31, 7.168, 16.636], [8.095, 2.101, 16.119], [1.086, 2.256, 17.61], [5.762, 8.602, 16.236], [8.405, 5.583, 16.309], [0.988, 0.35, 16.844], [6.77, 0.331, 17.604], [3.389, 0.195, 13.73], [6.304, 7.835, 11.472], [6.598, 3.328, 14.207], [6.083, 3.16, 16.7], [4.942, 4.425, 12.214], [9.692, 7.046, 13.517], [4.926, 1.142, 15.335], [4.353, 5.19, 14.666], [3.233, 3.347, 16.226], [4.734, 3.044, 15.252], [2.972, 7.593, 16.12], [0.64, 7.029, 14.606], [0.206, 9.248, 16.292], [8.234, 9.195, 16.564], [2.347, 3.944, 19.567], [1.206, 10.373, 18.69], [6.722, 6.06, 15.839]]}, "structure_after_r2SCAN": {"cell_angstrom": [10.5, 10.5, 29.0], "elements": "Si Si Si O O O O O Si O O O O O O O O O Si O Si O O O Si O O O O O Si O Si O O Si Si O Si Si Si O O O Si O O O Si O O Si O Si Si O O O O O O O O Si O O O Si Si O Si Si Hf O O Hf Hf O Hf O O O O O O Hf O Hf O Hf Hf O O Hf Hf O O O O Hf O O Hf O O O O Hf Hf Hf O Hf O O O O O Hf O O O O O Hf O Hf Hf O Hf O O O Hf O Hf O O O O O Hf O O O O Eu O O Nb Nb O Eu Eu O O O Nb O O O Nb O O O Eu O O O", "tags": "101000110010010110110100101010110101100011110110011011010001100101011000122122212221121222221212122211121121112211112121112121221111222221211121111111111111111111111111", "positions_angstrom": [[6.14, 0.266, 11.454], [5.356, 6.507, 5.655], [5.507, 1.678, 8.978], [4.18, 5.397, 5.494], [1.628, 4.806, 5.422], [1.114, 8.47, 7.589], [4.824, 2.602, 10.138], [1.713, 7.538, 11.33], [8.049, 5.33, 5.866], [6.78, 2.412, 8.319], [8.742, 2.354, 13.634], [6.089, 2.103, 5.803], [2.906, 4.525, 7.718], [3.193, 2.074, 13.493], [0.042, 10.028, 5.79], [0.664, 1.889, 12.382], [4.655, 7.005, 13.149], [6.75, 5.894, 5.061], [2.916, 5.588, 8.888], [7.295, 9.641, 11.983], [1.043, 8.726, 5.996], [5.471, 7.904, 9.603], [2.514, 9.02, 5.437], [9.442, 9.755, 8.123], [1.914, 2.839, 12.788], [4.476, 9.098, 7.341], [4.863, 9.986, 12.064], [7.927, 3.803, 6.375], [9.911, 8.208, 12.1], [8.487, 1.21, 6.572], [8.781, 5.128, 11.061], [2.564, 3.29, 11.359], [0.017, 8.71, 8.746], [8.046, 3.812, 11.665], [3.513, 2.834, 5.781], [7.395, 2.885, 12.834], [10.079, 1.43, 13.459], [0.571, 7.324, 5.336], [4.574, 1.642, 6.154], [4.758, 7.742, 8.175], [4.053, 3.781, 10.879], [9.511, -0.008, 13.051], [6.031, 0.392, 9.855], [6.651, 1.642, 12.104], [0.358, 5.767, 5.775], [1.235, 3.755, 13.965], [0.611, 9.452, 10.071], [5.62, 6.753, 7.237], [9.351, 6.058, 8.301], [1.579, 5.469, 9.822], [8.934, 4.984, 9.473], [4.083, 9.208, 5.76], [4.065, 5.1, 9.945], [1.416, 5.974, 11.337], [9.804, 0.37, 6.994], [9.747, 7.353, 9.178], [4.896, 7.964, 5.036], [0.142, 5.61, 7.396], [4.504, 1.344, 7.759], [7.528, -0.003, 14.702], [1.56, 9.786, 12.632], [0.369, 1.413, 7.699], [4.37, 0.25, 5.336], [3.986, 5.548, 13.098], [9.456, 5.36, 5.04], [-0.161, 5.5, 11.786], [3.315, 7.041, 8.341], [0.81, 8.866, 11.562], [8.145, 9.742, 13.407], [8.207, 6.273, 7.187], [3.06, 4.377, 6.095], [7.349, 2.369, 6.783], [4.31, 5.554, 19.526], [9.388, 5.079, 23.616], [5.891, 7.886, 23.671], [4.53, 6.695, 15.91], [0.641, 9.037, 23.24], [9.39, 10.329, 23.617], [7.639, 3.787, 23.245], [8.189, 8.227, 14.046], [0.64, 7.568, 21.85], [0.638, 5.043, 21.658], [2.388, 5.08, 23.612], [8.541, 5.333, 14.07], [3.976, 9.156, 18.451], [2.39, 1.204, 22.142], [5.898, 0.93, 19.961], [7.642, 9.036, 23.245], [5.887, 2.637, 23.672], [5.889, 1.2, 22.147], [0.639, 3.788, 23.24], [7.637, 2.316, 21.858], [4.032, 1.296, 18.055], [2.39, 6.454, 22.142], [5.646, 2.448, 18.398], [4.148, 10.293, 21.659], [0.836, 5.264, 17.092], [2.391, 7.89, 23.667], [4.145, 5.044, 21.66], [4.14, 3.787, 23.242], [2.436, 6.343, 20.061], [0.632, 7.523, 18.497], [0.736, 5.448, 19.34], [7.64, 7.566, 21.856], [2.475, 5.554, 12.499], [7.65, 5.244, 17.943], [7.639, 5.04, 21.662], [0.818, 3.551, 15.919], [8.018, 4.502, 19.645], [0.821, 7.23, 16.412], [4.142, 7.568, 21.854], [9.387, 1.201, 22.144], [7.646, 2.525, 18.623], [9.6, 1.067, 20.032], [8.693, 9.119, 18.986], [5.578, 3.963, 19.559], [7.639, 10.291, 21.662], [4.564, 10.162, 16.754], [5.889, 5.078, 23.619], [7.96, 6.394, 11.629], [8.98, 0.496, 17.18], [2.482, -0.132, 15.996], [0.638, 10.293, 21.658], [7.946, 0.517, 19.071], [9.393, 7.889, 23.668], [-0.008, 8.969, 19.658], [4.143, 9.037, 23.242], [0.637, 2.316, 21.85], [0.812, 2.264, 19.342], [4.29, 5.799, 17.581], [5.83, 6.524, 20.097], [0.18, 1.445, 14.996], [5.891, 6.451, 22.146], [4.14, 2.318, 21.852], [9.389, 6.452, 22.143], [5.89, 10.327, 23.62], [2.391, 10.33, 23.61], [9.385, 6.161, 20.059], [2.388, 2.64, 23.666], [9.215, 3.692, 16.078], [4.005, 0.097, 19.659], [2.338, 1.102, 20.114], [9.39, 2.639, 23.669], [9.881, 3.762, 19.433], [9.072, 6.973, 16.405], [7.751, 1.947, 15.868], [0.779, 2.12, 17.369], [5.438, 8.572, 16.044], [8.12, 5.393, 16.092], [0.704, 0.195, 16.595], [6.459, 0.298, 17.461], [3.353, -0.17, 13.596], [6.085, 7.653, 11.58], [6.437, 3.23, 14.091], [5.811, 3.107, 16.538], [4.785, 4.406, 12.22], [9.457, 6.814, 13.378], [4.799, 0.963, 15.178], [4.052, 5.027, 14.639], [2.883, 3.126, 16.025], [4.443, 2.893, 15.078], [2.671, 7.44, 15.92], [0.449, 6.726, 14.446], [-0.088, 9.093, 16.002], [7.897, 8.982, 16.438], [1.976, 3.83, 19.328], [0.895, 10.228, 18.469], [6.475, 6.127, 15.647]]}, "run_times": ["melt and quench of 2 cells with the learned potential PET-MAD, 64 runs (168 atoms): 2,501 to 6,194 s each on 4 vCPUs (AMD EPYC, Intel Xeon).", "r²SCAN relaxation in VASP, 128 runs (168 atoms): 1,434 to 18,487 s each on 16 vCPUs (AMD EPYC, Intel Xeon).", "HSE06 single point in VASP, 4 runs (168 atoms): 1,682 to 2,807 s each on 16 vCPUs (AMD EPYC, Intel Xeon)."]}